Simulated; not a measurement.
{"formula": "C8H6AgN3", "space_group": "P2_1/c", "property": "Bader charges", "method": {"name": "r²SCAN+rVV10, with Bader's analysis of the density", "program": "our DFT code", "known_error": "In our tests on over 100 crystals, our DFT code's and VASP's mean charges of an element differed by 0.01 e in the median, and by about 0.3 e at most, in perchlorates, where our DFT code's match a calculation with all the electrons."}, "notes": ["Sites are numbered by element in the order of the structure's list, and are given only where an element's atoms differ by 0.05 e or more.", "A Bader charge is not an oxidation state: in a salt it's usually smaller, and in an alloy it also counts how the atoms share the space.", "Our own script averages the atoms' charges, and gives any maximum of the density on a bond between two like atoms of a non-metal or metalloid to those atoms.", "The remaining notes are on the crystal's structure and ground state.", "The gap in r²SCAN+rVV10 is typically 20 to 30% too narrow, by our tests."], "structure": {"cell": {"a": 6.429, "b": 13.018, "c": 10.419, "beta": 124.6}, "sites": [["Ag", "4e", 0.0771, 0.0385, 0.2388], ["C", "4e", 0.0597, 0.2307, 0.8729], ["C", "4e", 0.16, 0.1556, 0.9867], ["C", "4e", 0.2131, 0.0627, 0.6477], ["C", "4e", 0.4147, 0.1274, 0.0634], ["C", "4e", 0.4334, 0.2486, 0.3984], ["C", "4e", 0.4353, 0.068, 0.6568], ["C", "4e", 0.4487, 0.6782, 0.485], ["C", "4e", 0.4746, 0.5488, 0.3169], ["N", "4e", 0.1912, 0.2207, 0.3276], ["N", "4e", 0.2376, 0.5109, 0.2478], ["N", "4e", 0.4003, 0.0022, 0.2367], ["H", "4e", 0.0394, 0.1186, 0.0146], ["H", "4e", 0.0422, 0.107, 0.5772], ["H", "4e", 0.1374, 0.753, 0.6861], ["H", "4e", 0.2504, 0.6613, 0.4318], ["H", "4e", 0.462, 0.7086, 0.1395], ["H", "4e", 0.4864, 0.1174, 0.5958]], "relaxed_in": "r²SCAN+rVV10", "starting_structure": "a measured one from the Crystallography Open Database"}, "values": {"mean_charges_e": {"Ag": 0.58, "C": 0.36, "N": -1.29, "H": 0.06}, "charges_of_unlike_sites_e": {"C1": 0.54, "C2": -0.03, "C3": 0.45, "C4": 0.0, "C5": 0.54, "C6": 0.42, "C7": -0.03, "C8": 1.0}, "mean_basin_volumes_Å3": {"Ag": 22.3, "C": 9.7, "N": 13.4, "H": 6.3}}, "ground_state": {"method": "r²SCAN+rVV10", "program": "our DFT code", "energy_above_hull_meV_per_atom": 232, "magnetic_order": "none"}, "run_times": {"this_property": ["Our DFT code, r²SCAN+rVV10 single point with Bader charges (72 atoms, 60 k-points): 45 s on 16 vCPUs (AMD EPYC)."]}}